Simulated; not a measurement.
{"formula": "La2O(CN2)2", "space_group": "C2/c", "property": "a calculation that gave no result", "of": {"calculation": "a search for hops corrected by DFT", "settings": {"ion": "La", "by": "interstitial", "directions": 1}}, "method": {"name": "a search for hops corrected by DFT, for the crystal as relaxed in r²SCAN", "program": "UPET 0.3.1, and the DFT code"}, "notes": ["The remaining notes are on the crystal's structure and ground state.", "The gap in r²SCAN is typically 20 to 30% too narrow, by our tests."], "structure": {"cell": {"a": 13.54, "b": 6.262, "c": 6.108, "beta": 104.76}, "sites": [["La", "8f", 0.1006, 0.2146, 0.0754], ["C", "8f", 0.1526, 0.2736, 0.6116], ["O", "4e", 0, 0.9741, 0.25], ["N", "8f", 0.0922, 0.3823, 0.4705], ["N", "8f", 0.2084, 0.1582, 0.7523]], "relaxed_in": "r²SCAN", "starting_structure": "a measured one from the Crystallography Open Database"}, "ground_state": {"method": "r²SCAN", "program": "dft", "energy_above_hull_meV_per_atom": 0, "magnetic_order": "none"}, "notes_on_the_results": {"notes": ["No barrier is given for interstitial La, since one candidate hop's saddle wasn't reached or wasn't sought, and the learned potential's rough energy halfway along it, 0.53 eV in this supercell, leaves open that this hop gives a lower path, once 0.15 eV is allowed for that energy's error. The search ran in the learned potential PET-OMat, in a supercell of 72 atoms that repeats every 8.7 Å, with the crystal's lattice held. The interstitial is made by adding La³⁺, against a uniform background charge. A real interstitial may take a lower charge than that. As the potential relaxes it in this supercell, without DFT, the interstitial can rest in several forms. Form A is a pair of La atoms 3.04 Å apart that share one La site. Form B, which is 0.03 eV higher, is at (0.29, 0.56, 0.04), with 6 N at 2.33 to 2.69 Å, 2 C at 2.47 Å and 1 O at 2.53 Å. Form C, which is 0.26 eV higher, is at (0.25, 0.48, 0.42), with 4 N at 2.33 to 2.53 Å and 3 C at 2.53 to 2.57 Å. Form D, which is 0.73 eV higher, is at (0.16, 0.52, 0.04), with 4 N at 2.23 to 2.57 Å and 1 C at 2.50 Å (2 atoms of C and N have moved up to 1.5 Å). In r²SCAN, form A is the lowest, and form B is 0.24 eV higher. Energies are counted from the interstitial's lowest form, and the potential's values, in the same supercell, are in brackets. Those values, all of the potential's other figures below and the lengths of the hops come from structures that the potential relaxed and DFT didn't. The interstitial's hop calculated in r²SCAN is one from form A to form B, in which 2 atoms move together, by 1.57 and 1.39 Å, with its saddle at 0.51 eV (0.50). The potential's own energies, on structures that it relaxed and DFT didn't, give 0.50 eV in this supercell. Taken as they stand, DFT's give a path along c at 0.51 eV. That figure is at best an upper limit, and doesn't count as a value. The path also needs 1 other kind of hop, with a lower saddle, which only the potential calculated. Within one search, any second potential only recalculates the energies, with no atom moved, and its figures aren't given here."]}, "run_times": {"this_calculation": ["The learned potential PET-MAD, relaxations and nudged elastic bands for an interstitial's hops, then single points of the smaller cell in PET-OMat (73 atoms, at least 12 paths, minima and saddles relaxed again with 289 atoms): 3.8 h on 16 vCPUs (AMD EPYC).", "The learned potential PET-OMat, relaxations and nudged elastic bands for an interstitial's hops, then single points of the smaller cell in PET-MAD (73 atoms, at least 21 paths, minima and saddles relaxed again with 289 atoms): 2.7 h on 16 vCPUs (AMD EPYC).", "The learned potential PET-OMat, finite-difference Hessian to precondition DFT's steps, 3 runs (73 atoms): 61 to 63 s each on 4 vCPUs (AMD EPYC), summing to 3.1 min.", "r²SCAN single point, 8 runs (73 atoms, 1 k-point, charged cell): 16 to 22 s each on 4 vCPUs (AMD EPYC), summing to 2.5 min.", "Together these used 104 vCPU-hours."]}}